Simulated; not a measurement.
{"formula": "C9H13NO6", "space_group": "P2_1", "property": "Bader charges", "method": {"name": "r²SCAN+rVV10, with Bader's analysis of the density", "program": "our DFT code", "known_error": "In our tests on over 100 crystals, our DFT code's and VASP's mean charges of an element differed by 0.01 e in the median, and by about 0.3 e at most, in perchlorates, where our DFT code's match a calculation with all the electrons."}, "notes": ["Sites are numbered by element in the order of the structure's list, and are given only where an element's atoms differ by 0.05 e or more.", "A Bader charge is not an oxidation state: in a salt it's usually smaller, and in an alloy it also counts how the atoms share the space.", "Our own script averages the atoms' charges, and gives any maximum of the density on a bond between two like atoms of a non-metal or metalloid to those atoms.", "The remaining notes are on the crystal's structure and ground state.", "In a crystal of molecules, the gap in r²SCAN+rVV10 was typically 35 to 45% narrower than by G₀W₀ in our tests."], "values": {"mean_charges_e": {"C": 0.75, "H": 0.11, "O": -1.18, "N": -1.14}, "charges_of_unlike_sites_e": {"C1": 0.43, "C2": 0.35, "C3": 1.71, "C4": 2.08, "C5": 0.81, "C6": 0.43, "C7": -0.03, "C8": 0.99, "C9": -0.02, "H1": 0.08, "H2": 0.09, "H3": 0.65, "H4": 0.11, "H5": 0.05, "H6": 0.07, "H7": 0.05, "H8": 0.06, "H9": 0.05, "H10": 0.06, "H11": 0.05, "H12": 0.07, "H13": 0.05, "O1": -1.25, "O2": -1.1, "O3": -1.22, "O4": -1.24, "O5": -1.11, "O6": -1.14}, "mean_basin_volumes_Å3": {"C": 6.8, "H": 5.9, "O": 15.9, "N": 11.2}}, "structure": {"cell": {"a": 6.656, "b": 11.139, "c": 6.777, "beta": 95.75}, "sites": [["C", "2a", 0.0127, 0, 0.1349], ["C", "2a", 0.0182, 0.6147, 0.741], ["C", "2a", 0.0281, 0.7229, 0.8759], ["C", "2a", 0.1741, 0.5639, 0.4469], ["C", "2a", 0.3014, 0.4863, 0.7498], ["C", "2a", 0.2954, 0.9134, 0.5695], ["C", "2a", 0.3893, 0.2858, 0.5902], ["C", "2a", 0.3976, 0.421, 0.5811], ["C", "2a", 0.444, 0.5174, 0.9296], ["H", "2a", 0.0157, 0.5179, 0.0239], ["H", "2a", 0.1068, 0.127, 0.374], ["H", "2a", 0.1495, 0.307, 0.9674], ["H", "2a", 0.1609, 0.9606, 0.1686], ["H", "2a", 0.1955, 0.9823, 0.6181], ["H", "2a", 0.237, 0.2559, 0.6101], ["H", "2a", 0.2077, 0.838, 0.5029], ["H", "2a", 0.3922, 0.8822, 0.6981], ["H", "2a", 0.3598, 0.5544, 0.0456], ["H", "2a", 0.4362, 0.2465, 0.4548], ["H", "2a", 0.4923, 0.2551, 0.716], ["H", "2a", 0.4461, 0.0838, 0.1079], ["H", "2a", 0.5231, 0.4366, 0.9854], ["O", "2a", 0.0728, 0.6219, 0.3234], ["O", "2a", 0.133, 0.4162, 0.8032], ["O", "2a", 0.1554, 0.2425, 0.0696], ["O", "2a", 0.1785, 0.7794, 0.931], ["O", "2a", 0.2734, 0.4632, 0.4037], ["O", "2a", 0.4108, 0.9684, 0.4255], ["N", "2a", 0.2024, 0.5887, 0.6488]], "relaxed_in": "r²SCAN+rVV10", "starting_structure": "a measured one from the Crystallography Open Database"}, "ground_state": {"method": "r²SCAN+rVV10", "program": "our DFT code", "energy_above_hull_meV_per_atom": 215, "magnetic_order": "none"}, "notes_on_the_results": {"notes": ["The basins leave out 2% of the cell, where the density is under 0.001 electrons per bohr³.", "The remaining notes are on the crystal's structure and ground state.", "Its volume ends 7% smaller than in the measured structure from which it began. The calculation leaves out thermal and zero-point expansion."]}, "run_times": {"this_property": ["Our DFT code, r²SCAN+rVV10 single point with Bader charges (58 atoms, 90 k-points): 31 s on 16 vCPUs (AMD EPYC)."]}}